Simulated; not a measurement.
{"material": "amorphous Ga₆₁In₁₅Zn₁₃Si₁₁ oxide", "nominal_atomic_percent": {"Ga": 24.5, "In": 6.02, "O": 59.84, "Si": 4.42, "Zn": 5.22}, "how_its_cells_were_made": "The learned potential PET-MAD-S 1.6 cooled 6 melts of about 98 atoms (starting temperature 2900 to 3300 K) at 63 to 74 K/ps, with its pressure corrected to DFT's, to 45% of their starting temperature, and then to 300 K in a few ps. VASP, in r²SCAN+rVV10 without spin, then relaxed each glass's atoms and volume at 0 K. Springs kept the hot anions from pairing. So fast a quench leaves more disorder than a real glass has, and the composition may really crystallise or unmix.", "cell": "Number 1 of 6. One cell's values scatter about the glass's.", "atoms_in_the_cell": {"Ga": 24, "In": 6, "O": 58, "Si": 4, "Zn": 5}, "structure": {"method": "A learned potential's quench, last relaxed in r²SCAN+rVV10 by our DFT code.", "cubic_cell_side_angstrom": 10.741, "positions_angstrom": {"Ga": [[10.36, 4.04, 7.96], [7.01, 1.63, 9.04], [5.94, 9.61, 10.27], [4.29, 1.52, 10.71], [3.91, 4.1, 5.58], [0.19, 3.94, 2.54], [2.88, 5.67, 0.6], [9.75, 2.27, 10.38], [2.27, 5.09, 8.11], [1.34, 1.24, 1.59], [1.39, 10.35, 6.56], [2.51, 10.33, 3.77], [9.73, 1.18, 7.06], [0.93, 3.07, 5.42], [10.55, 5.4, 0.0], [8.7, 9.57, 8.58], [4.8, 1.17, 5.13], [9.84, 9.98, 2.9], [6.54, 4.36, 4.1], [4.41, 8.51, 2.04], [8.92, 1.87, 3.9], [3.37, 7.77, 9.53], [9.84, 8.57, 5.99], [9.51, 5.33, 5.02]], "In": [[7.37, 6.79, 6.65], [7.15, 3.43, 1.29], [4.46, 9.4, 7.12], [1.09, 10.18, 9.89], [3.67, 3.03, 2.78], [7.39, 10.32, 5.51]], "O": [[7.67, 9.2, 10.1], [5.34, 2.1, 1.43], [10.33, 2.23, 8.59], [2.74, 8.9, 2.64], [8.59, 0.56, 2.59], [0.63, 5.04, 9.16], [1.62, 6.02, 6.66], [1.7, 3.02, 1.88], [10.0, 3.77, 0.82], [0.03, 0.9, 0.32], [2.88, 8.09, 7.59], [7.94, 2.09, 10.61], [3.51, 1.13, 3.66], [10.13, 3.95, 6.12], [5.14, 3.07, 4.48], [8.05, 8.85, 6.95], [4.2, 7.18, 0.73], [2.06, 8.52, 10.55], [5.52, 9.76, 1.31], [10.6, 2.61, 3.81], [4.14, 4.57, 7.41], [1.59, 3.53, 7.36], [9.12, 9.37, 4.5], [2.73, 0.68, 0.47], [5.66, 0.19, 6.6], [3.98, 2.22, 6.65], [10.22, 8.63, 1.76], [3.0, 10.23, 5.58], [2.42, 3.79, 4.57], [8.25, 0.6, 8.19], [8.74, 4.4, 8.83], [9.48, 6.79, 6.16], [0.85, 0.09, 3.01], [8.58, 1.33, 5.62], [1.16, 6.03, 1.13], [10.18, 9.0, 9.48], [3.98, 4.58, 1.46], [3.14, 5.92, 9.52], [10.35, 5.39, 3.44], [6.21, 2.95, 8.11], [4.85, 8.76, 9.1], [3.2, 7.4, 5.04], [0.74, 1.35, 6.14], [4.96, 5.5, 4.85], [6.62, 5.12, 2.44], [8.98, 6.33, 10.57], [6.06, 0.23, 4.08], [2.19, 0.02, 8.22], [1.0, 8.53, 5.76], [3.75, 2.65, 9.27], [7.65, 5.19, 5.3], [5.59, 7.82, 6.02], [5.6, 0.62, 9.73], [10.31, 10.1, 7.11], [5.3, 7.7, 3.39], [6.72, 4.88, 10.54], [7.14, 6.59, 8.62], [7.67, 3.01, 3.29]], "Si": [[4.63, 3.06, 7.94], [2.14, 7.46, 6.26], [4.77, 7.11, 4.77], [7.86, 5.53, 9.57]], "Zn": [[9.14, 8.27, 0.25], [2.19, 1.89, 8.0], [5.56, 5.85, 1.12], [1.3, 8.04, 1.58], [6.47, 0.51, 2.27]]}}, "density": {"method": "The volume that VASP's r²SCAN+rVV10 gave after the learned potential's quench.", "known_error": "It was 4% from the measured density (root mean square) in 45 oxide glasses and dense films.", "g_per_cm3": 5.0}, "thermal_conductivity": {"method": "Calculated by the harmonic theory of Allen and Feldman, in r²SCAN+rVV10 without spin, by our plane-wave PAW DFT code. That relaxed the cell's atoms again at its volume, to 0.003 eV/Å, and found its force constants by perturbation theory, at 500 eV and Γ. They were interpolated to 4×4×4 wavevectors, with the long-ranged forces of the Born charges. A mode's diffusivity sums its couplings to the others by the heat flux, and we gave that sum's delta function a Gaussian's standard deviation of 1.1 meV, which is four spacings of the lower half of the modes. The modes have Bose–Einstein statistics, and the structure is frozen at every temperature. Anharmonicity, the long free paths of sound waves, any electrons' heat and a film's interfaces are left out.", "known_error": "It usually reads low, and it failed its check on films. For about 55 bulk oxide glasses at room temperature, it gave a median 0.8 of the measured value, and 0.65 to 1.1 for eight in ten. About a quarter of those were measured as diffusivities, which we multiplied by our own heat capacities. For 19 oxide and nitride films the median was 0.8 too, but that range was 0.5 to 1.6, and it predicted the changes between one laboratory's films no better than assuming none. In–Zn and In–Ga–Zn oxides read 0.45 to 0.75, and no oxide of Hf or Zr could be checked. Other temperatures are nearly unchecked, and the cold values can be much lower still, as Si₃N₄'s was at 100 K.", "at_300_k_w_per_m_k": 0.697, "along_x_y_and_z_at_300_k_w_per_m_k": [0.719, 0.663, 0.711], "by_temperature_w_per_m_k": {"100 K": 0.408, "150 K": 0.528, "200 K": 0.606, "250 K": 0.66, "300 K": 0.697, "400 K": 0.744, "500 K": 0.77, "600 K": 0.786}}, "dielectric_response": {"method": "Perturbation theory in r²SCAN+rVV10 by our DFT code, on a shifted 2×2×2 mesh, with the ions' part from the harmonic modes at Γ. One soft mode can dominate that part in a cell.", "known_error": "These weren't themselves checked against measurements. In 356 oxide cells both constants were a median 2% above those of a method in VASP, whose static constant erred by about 25% against measured oxides. That one was 1.6 to 1.8 times too high for five of nine films with much La or Zr, and only 0.4 to 0.6 of the four highest measured constants, those of Nb₂O₅, SrTa₂O₆, LaLuO₃ and a bismuth borate.", "electronic_dielectric_constant": 3.42, "static_dielectric_constant": 9.8, "mean_born_charges_e": {"Ga": 2.88, "In": 3.15, "O": -1.92, "Si": 3.22, "Zn": 2.09}}, "run_times": ["r²SCAN+rVV10 relaxation, perturbation theory with a field and Allen–Feldman sums in our DFT code (97 atoms): 498 s on 16 vCPUs (AMD EPYC)."]}